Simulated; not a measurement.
{"film": "CoSi2", "face": "CoSi₂(110)", "precursor": "Co(CO)3(NO)", "co_reactants": ["SiH3Cl"], "about": "A calculated cycle of thermal atomic layer deposition (ALD), in growth on one face of the film itself, so it says nothing of nucleation on another material. Its values are calculated, and use a measurement only where they say so. The precursor and the process may never have been tried, and volatility wasn't calculated. * marks an adsorbed species, (g) a gas and (s) a solid. Formulas show which atoms are joined, and no multiple bonds.", "caveat": "In rev-vdW-DF2's tests of this slab with Cl, CO and an adatom, a finer k-mesh than the energies' moved an energy of adsorption by up to 0.03 eV (1.8%), a wider cell (where the site was the same) by 0.02 eV (1.3%), and more held layers by 0.03 eV (1.8%), where the percentages are of those energies' mean size.", "series": ["Thermal ALD on CoSi₂(110) with SiH3Cl, in which the metal's precursor changes", "Thermal ALD on CoSi₂(110) from Co(CO)3(NO), in which the co-reactant changes", "Thermal ALD from Co(CO)3(NO) and SiH3Cl, in which the film or its face changes"], "conditions": "Co(CO)3(NO) at 10 Pa for 2 s, then SiH3Cl at 100 Pa for 10 s, each followed by 5 s in vacuum.", "method": {"slab": "The slab was cut from the crystal at rev-vdW-DF2's lattice (a = 5.349 Å), and is 7.6 Å thick, with its lowest 60% of atoms held and Co and Si outermost. In rev-vdW-DF2 its surface energy is 16% above that of the lowest face that was tried, (111), at chemical potentials midway between those of the film's equilibria with its two neighbouring solids.", "dft": "Plane-wave PAW DFT in our DFT code. Each adsorbed fragment and each step was calculated alone on a slab about 11 to 14 Å wide. Learned potentials proposed poses and paths, and rev-vdW-DF2 gave the structures and the adsorbates' harmonic vibrations. r²SCAN+rVV10, optB88-vdW and RPBE are single points on those. optB88-vdW is close kin to rev-vdW-DF2, so their agreement shows little. RPBE has no dispersion, and can leave a molecule unbound on those structures, which acts as a false barrier to its landing, so its kinetics means little for bulky precursors.", "network": "The steps were listed by rule: the loss of each ligand, the scissions of small fragments, chosen transfers of H and of ligands, and the ways to volatile products. A step outside that list may be faster. A metal complex or silane that any of our cycles doses is taken only in the pose in which it lands, even where a step makes it on the face. Some have a form that is lower by 0.2 to about 2 eV, so such a step can be far too slow. No step here joins C* to C2*, which can matter. ", "rates": "Harmonic transition-state theory, on the adsorbates' own modes less a saddle's lowest, with those under 50 cm⁻¹ raised to that, and ideal gases with their full entropy. There's no tunnelling, and equivalent paths count once. Diffusion and a molecule's landing in its adsorbed state are assumed to have no barrier. An atom joins or leaves a solid, with no barrier, as a bare adatom. On a flat face a lone one usually lies well above the solid, so the last ligand may leave more easily at a real step or island. A metal atom can also do so with one of the face's O, as at a kink, and in a further run with one halogen. Either can give etching, which may or may not be real. Where DFT's layers of a compound film's own elements, or of Al or Zn, gather into islands, atoms also pass straight between those and the solids, which can speed etching as well as growth, though a step's values are a lone adatom's. Other atoms first have to leave theirs.", "simulation": "Our own mean-field rate equations, with 15 sites a nm² and nothing fitted to measurements, ran from the clean face for up to 100 cycles. Residues can go on building up for thousands, so even a growth that isn't marked as still changing may later fall, or stop. By-products never return, one with a metal, Si or B but no C or H leaves no faster than its vapour pressure in that functional allows (where it isn't also a reactant, and the calculated solids and 100 Pa of O2 can make it up; RPBE's is often many powers of ten above the others', and can give false etching), and the face keeps its structure. In a cycle, residues stay on top and block the face, and a solid that their chemical potentials favour is only noted. The precursor was also run by itself, on the steps that all its cycles on this face share, and once more with its metal's carbides, nitrides, oxides and phosphides free to grow and one atomic layer of the film within reach. Any carbon of its own can also become graphite, with no barrier, in a third such run, and in no other. In those three its own O, and its N except on a nitride, are crowded as its other fragments are. No other solid has a surface of its own, so the model can miss the growth of an oxide that ends a real window. The cycles ended sooner only where they repeated exactly, or were very slow to integrate. Any others are marked as still changing if their deposit varied by over 5% plus 0.005 atoms a nm² in the last 30, unless they swing. A swing's mean can depend on the time steps. The metal and each calculated compound of the film's two elements can grow, with no barrier to nucleation or to mixing, though a bare metal atom reaches a compound only through its pure solid, and one atomic layer of the earlier film can react in each cycle, or in the whole of a reactant's run by itself. Many windows rest on that depth. Si or B that nothing takes up stays adsorbed, so its dose limits itself by assumption. Bare foreign adatoms that are under 1e-20 a site name no solid, unless the face also holds islands of them, or bare carbon chains.", "crowding": "A fragment's binding weakens as in DFT's layers of it, or of one with the same two or more atoms other than H, and steeply beyond the densest, which a small cell can make too sharp for a large ligand. Any other, and NH3, is raised by the layer's spreading pressure times its van der Waals footprint, and if it's volatile by at most its binding. Any attraction in DFT's layers is left out, unless single atoms gather into islands. A gas with a calculated vapour pressure counts as volatile above 1e-4 Pa, a sharp switch that can itself start or stop the growth. Only this cycle's own layers lend their curves, so another cycle on this face may crowd the same fragment differently. A molecule that may lie on top of the layer takes almost no room, so one that evaporates slowly can pile up past a layer. A metal complex's saddle is raised as its reactants are, and any other by the mean of its two sides. There are no hydrogen bonds between unlike species, so NH3 and H2O are hindered too much. In 5678 of our rev-vdW-DF2 calculations of a fragment or a saddle in a layer of another, made after this rule was chosen, the mean rise was 0.52 eV, and 0.80 eV by this rule, whose mean error was 0.50 eV (77% of the rises' mean size). 40% of those layers were of O, CO, Cl or F, and 75% on pure metals. A full layer can jam, since a step's products need their whole size in it, which can give a false lack of growth. Growth can be very sensitive to those sizes: making one residue 7% smaller cut one cycle's a hundredfold, and giving fragments that differ only in H their own sizes, in place of one, moved some onsets by over 200 K, in several functionals alike. The model also assumes that H crowds only H, that bare metal atoms crowd only each other, that a co-reactant's own O, N, halogen, Si, B, Al or Zn species crowd only each other (but for O beside a halide or oxide precursor), and that all the rest crowd each other. In DFT's layers those groups do crowd each other. The assumption stands in for a real layer's defects and for reactions on top of it, so the groups' amounts can add up to more than a real face holds. One further run has a single group."}, "checks_against_measurements": ["This model missed our pass mark against published processes (70% of each outcome right, and temperatures within 50 K, better than guessing their median and 75% in order). So did an earlier version, whose cases guided its changes. It ran at its own doses, on flat faces, and is fitted to no case, but wasn't built blind to any. Growth counted, self-limited or not, at any temperature that the paper tried, unless one foreign solid stayed favoured. The figures are rev-vdW-DF2's. Its new cases are too few for a pass. Of 6 processes that grew the metal, it grew it in 3, but all of those are just old cases with one more dose. In 6 that grew an oxide or a nitride, it grew no metal, but nothing else either. For 7 precursors, its temperatures of decomposition were a mean 219 K from the published ones (42% of the absolute temperature; +162 K with its sign), or 120 K (23%; +40 K) if their carbon can become graphite, against 85 K for guessing their median. Many of the published ones are only upper bounds, and one is disputed. On the old cases, which are no test of the changes, it grew the metal in 19 of the 24 that did (RPBE in 4, and rev-vdW-DF2 in 2 if every adsorbate crowds every other), and wrongly in 3 of the 11 that didn't. It was off by 78 K (16%; +58 K) in 18 lowest reported temperatures of growth, against 47 K for guessing, and by 267 K (50%; +255 K) in 8 of decomposition, or 126 K (24%; +37 K) with graphite, against 86 K. Temperatures outside 50 to 650 °C count as those ends, and without graphite 9 of the 15 precursors didn't decompose below 650 °C. Most of the processes that grew the metal burn the ligands of Ru, Rh or Ir, and none confirms the model's growth from a chloride, or of a silicide or an aluminide.", "The model also missed our pass mark on published processes for Co, Cu, Ni, Pt, W and four nitrides, with no silicide or aluminide among them. They were listed beforehand, but the model was then changed after runs on closely related cycles, and a few weren't calculated. In rev-vdW-DF2 it grew the metal in 13 of 15 that did (7 if every adsorbate crowds every other, and 4 in RPBE), though two of those were only a Cu precursor's own decomposition. The count stayed at 13 until more of nitrogen's steps were added, which made it 14, but that came after these results had been seen, so the gain is no test. It grew the metal in just 2 of 12 more that had been set aside as poorer tests. It grew a conducting nitride in 2 of 10 that did, and only from 450 °C. Of 28 that gave an oxide, another nitride or nothing, it wrongly grew the conductor in 11 (4 with that crowding), and nothing in 14. With O₂ or O₃ as the only co-reactant, all 12 processes of Co, Cu, Ni and W really gave oxides, but it gave the metal in 7. It was off by a mean 122 K (23% of the absolute temperature; +89 K with its sign) in 11 lowest reported temperatures of growth, most of all on the nitrides, against 79 K for guessing their median. In 11 temperatures of decomposition, many only bounds and none on Cu or Ni, it was off by 264 K (51%; +264 K), or 135 K (26%; +84 K) with graphite, against 66 K. Those figures count as 650 °C the 2 that didn't grow below that, and the 7 that didn't decompose (1 with graphite).", "Against the tabulated enthalpies of 26 whole reactions of 12 precursors (halides, carbonyls and RuO₄), for each molecule of precursor, the mean absolute error was 1.57 eV (47% of the mean size) in rev-vdW-DF2, 1.59 (47%) in r²SCAN+rVV10, 1.94 (57%) in optB88-vdW and 1.76 (52%) in RPBE. Every one was too far uphill in every method, so the methods' spread doesn't show this error. VASP repeated three of them in all but RPBE, and was a further 0.05 to 0.36 eV uphill (2% to 13% of the error). In rev-vdW-DF2, 93 differences between them of over 0.3 eV (5.1 on average) were 15% off, and 95% had the right sign. So rev-vdW-DF2 missed our pass mark (0.5 eV and 15%). For 3 that burn two precursors' ligands, the mean absolute error was 5.53 eV (8.9% of the mean size) in rev-vdW-DF2, 4.46 (7.1%) in r²SCAN+rVV10, 5.67 (9.1%) in optB88-vdW and 4.88 (7.8%) in RPBE. So rev-vdW-DF2 missed our pass mark (the same).", "Against 15 barriers of small molecules on Ru, Rh, Ir and NiAl, derived from measurements (three are those of functionals that match molecular beams, one of them RPBE), the mean absolute error was 0.41 eV (46% of the mean size) in rev-vdW-DF2, 0.50 (55%) in r²SCAN+rVV10, 0.35 (39%) in optB88-vdW and 0.16 (18%) in RPBE. On average rev-vdW-DF2 put the 7 from the gas 0.56 eV (77%) too low, the 5 splittings on the surface 0.29 eV (31%) too low and the 3 recombinations 0.28 eV (22%) too high. In rev-vdW-DF2, 29 differences between them of over 0.2 eV (0.87 on average) were 58% off, and 86% had the right sign. So rev-vdW-DF2 missed our pass mark (0.2 eV and 25%, with differences under 50% off and 85% right in sign). RPBE met it. Trends between faces are barely tested. No measured case had a halogen, a precursor or a large ligand, or was on Mo or a silicide.", "Against 9 binding energies of H, O and small molecules on Ru, Rh and Ir, derived from measurements, the mean absolute error was 0.33 eV (29% of the mean size) in rev-vdW-DF2, 0.49 (43%) in r²SCAN+rVV10, 0.33 (29%) in optB88-vdW and 0.29 (25%) in RPBE. In rev-vdW-DF2, all of them were too strong. RPBE's error is mostly that of NH₃ and two alkanes, which it binds too weakly or not at all. In rev-vdW-DF2, 7 differences between them of over 0.2 eV (0.61 on average) were 25% off, and 100% had the right sign. So rev-vdW-DF2 missed our pass mark (0.2 eV and 25%, with differences under 50% off and 85% right in sign). Trends between faces are barely tested. No measured case had a halogen, a precursor or a large ligand, or was on Mo or a compound."], "this_network": {"fragments": 68, "steps": {"with a saddle": 97, "with no saddle on their lowest proposed path": 2, "dropped, since a fragment of theirs falls apart by itself": 2}, "layers": 22}, "how_steps_are_given": "Each functional's list is the reaction energy and the barrier (electronic, in eV), and log10 of the rate constant per second at 200, 300 and 400 °C. All are for the bare face, and count from reactants that lie apart, so crowding changes them. A rate is the constant times each reactant's coverage, and a landing's is for one site at its dose's pressure. The bonds and the prefactor are rev-vdW-DF2's, and the prefactor goes with the electronic barrier at 300 °C. The lists of fastest steps rank only scissions, chosen transfers and desorption, and not additions or most other reverse steps, which may be faster.", "cycle": {"simulation": "rev-vdW-DF2's at 400 °C", "outcome": "no growth of CoSi2, with solid Si3N4 favoured", "route": "A closed route for one unit of film, which doesn't run at any useful rate. It's pieced together from the commonest steps in any of that simulation's cycles, with a preference for taking up a co-reactant and for ordinary by-products.", "net": {"reaction": "Co(CO)3(NO)(g) + 4 SiH3Cl(g) → CoSi2(s) + 2 SiCl2(g) + 3 CO(g) + 6 H2(g) + NO(g)", "electronic energy, and free energy at 200, 300 and 400 °C with each gas at 1 bar, in eV": {"rev-vdW-DF2": [4.7, 0.08, -0.78, -1.64], "r²SCAN+rVV10": [5.32, 0.71, -0.15, -1.01], "optB88-vdW": [4.93, 0.31, -0.54, -1.4], "RPBE": [4.83, 0.21, -0.64, -1.5]}, "agreement": "The functionals agree on the sign at 300 °C, where they differ by up to 0.63 eV, or 119% of its mean size.", "by_other_methods": {"about": "Enthalpy at 298 K, partly from measurement. The gases and the solid's free atoms are in each method, in Gaussians, with rev-vdW-DF2's vibrations. The atoms condense by their elements' measured enthalpies of sublimation (CRC Handbook, 2000), and a compound forms from its elements in rev-vdW-DF2. It has no spin–orbit coupling, whose lowering of a heavy atom would put deposition further downhill. No rate or simulation uses it. Against the tabulated enthalpies of 12 reductions of gaseous halides and oxides by H₂, the mean absolute error was 0.46 eV (20% of the mean size) in ωB97M-V, 0.55 (23%) in ωB97M(2) and 0.35 (15%) in CCSD(T). So ωB97M-V missed our pass mark (0.5 eV and 15%). On the 26 reactions by which the slabs' methods were checked, the mean absolute error was 0.72 eV (21% of the mean size) in ωB97M-V, 0.85 (25%) in ωB97M(2) and 0.32 (9.4%) in CCSD(T). On the 3 that burn ligands, the mean absolute error was 1.68 eV (2.7% of the mean size) in ωB97M-V, 1.68 (2.7%) in ωB97M(2) and 0.32 (2.1%) in CCSD(T) (on the 1 that gave a value). No scored case had Rh or Ir. The double hybrid ωB97M(2) can break down on Ni and Co complexes: it gives 4.0 eV for Ni(CO)4 → Ni + 4 CO, over twice CCSD(T)'s 1.9. No scored case had Co.", "enthalpy_at_25_°C_eV": {"ωB97M-V": 1.55, "ωB97M(2)": 5.41}}}, "doses": [{"dose": "Co(CO)3(NO)", "sum": "Co(CO)3(NO)(g) + 2 Si* → CoSi2(s) + 3 CO(g) + NO(g)", "steps": [{"step": "Co(CO)3(NO)(g) → Co(CO)3(NO)*", "rev-vdW-DF2": [-2.38, 0.0, 3.8, 3.7, 3.7], "r²SCAN+rVV10": [-2.78, 0.0, 3.8, 3.7, 3.7], "optB88-vdW": [-2.38, 0.0, 3.8, 3.7, 3.7], "RPBE": [-0.88, 0.0, 3.8, 3.7, 3.7]}, {"step": "Co(CO)3(NO)* → Co(CO)3* + NO*", "rev-vdW-DF2": [-0.41, 0.0, 12.5, 12.5, 12.5], "r²SCAN+rVV10": [-0.42, 0.04, 12.1, 12.1, 12.2], "optB88-vdW": [-0.39, 0.0, 12.7, 12.6, 12.6], "RPBE": [-0.86, 0.0, 13.0, 13.1, 13.0], "bonds_at_the_saddle": "Co–O 2.60 Å", "log10_prefactor": 12.5}, {"step": "Co(CO)3* → Co(CO)2* + CO*", "rev-vdW-DF2": [-0.3, 0.31, 9.8, 10.4, 10.8], "r²SCAN+rVV10": [-0.3, 0.44, 8.4, 9.2, 9.7], "optB88-vdW": [-0.36, 0.28, 10.1, 10.6, 10.9], "RPBE": [-0.39, 0.3, 9.9, 10.4, 10.8], "bonds_at_the_saddle": "Co–C 2.16 Å", "log10_prefactor": 13.1}, {"step": "Co(CO)2* → Co(CO)* + CO*", "note": "Its lowest proposed path had no saddle. Any further barrier is the height of a pose on that path over the lowest one.", "rev-vdW-DF2": [-1.37, 0.12, 12.2, 12.5, 12.7], "r²SCAN+rVV10": [-1.51, 0.19, 11.4, 11.8, 12.1], "optB88-vdW": [-1.23, 0.22, 11.1, 11.6, 11.9], "RPBE": [-1.32, 0.22, 11.1, 11.6, 12.0], "log10_prefactor": 13.5}, {"step": "Co(CO)* → Co* + CO*", "rev-vdW-DF2": [-0.18, 6.8, 7.8, 8.5], "r²SCAN+rVV10": [-0.1, 0.66, 5.8, 7.0, 7.8], "optB88-vdW": [-0.23, 0.59, 6.5, 7.6, 8.3], "RPBE": [-0.23, 0.62, 6.2, 7.3, 8.1], "bonds_at_the_saddle": "Co–C 2.11 Å", "log10_prefactor": 12.7}, {"step": "CO* → CO(g)", "times": "3", "rev-vdW-DF2": [1.72, 1.72, -1.8, 1.2, 3.3], "r²SCAN+rVV10": [1.85, 1.85, -3.2, 0.1, 2.4], "optB88-vdW": [1.71, 1.71, -1.7, 1.3, 3.4], "RPBE": [1.39, 1.39, 1.7, 4.1, 5.8], "log10_prefactor": 16.3}, {"step": "NO* → NO(g)", "rev-vdW-DF2": [2.17, 2.17, -6.2, -2.4, 0.3], "r²SCAN+rVV10": [2.12, 2.12, -5.7, -2.0, 0.6], "optB88-vdW": [2.15, 2.15, -6.0, -2.2, 0.4], "RPBE": [1.78, 1.78, -2.1, 1.0, 3.2], "log10_prefactor": 16.7}, {"step": "Co* → Co(s)", "reaction_energy_eV": {"rev-vdW-DF2": 1.18, "r²SCAN+rVV10": 1.08, "optB88-vdW": 1.07, "RPBE": 1.26}}, {"step": "1/2 Co(s) + Si* → 1/2 CoSi2(s)", "times": "2", "reaction_energy_eV": {"rev-vdW-DF2": -0.68, "r²SCAN+rVV10": -0.55, "optB88-vdW": -0.61}}]}, {"dose": "SiH3Cl", "sum": "4 SiH3Cl(g) → 2 SiCl2(g) + 6 H2(g) + 2 Si*", "steps": [{"step": "SiH3Cl(g) → SiH3Cl*", "times": "4", "rev-vdW-DF2": [-0.44, 0.0, 5.0, 5.0, 4.9], "r²SCAN+rVV10": [-0.51, 0.0, 5.0, 5.0, 4.9], "optB88-vdW": [-0.49, 0.0, 5.0, 5.0, 4.9], "RPBE": [0.16, 0.16, 0.3, 0.9, 1.3]}, {"step": "SiH3Cl* → SiH2Cl* + H*, with no saddle by assumption", "times": "4", "note": "Many starts of SiH3Cl* fell apart as they relaxed on the learned potential PET-MAD, so the simulation lets it split and rejoin with no saddle, beside any path that has one. DFT didn't test that.", "reaction_energy_eV": {"rev-vdW-DF2": -0.92, "r²SCAN+rVV10": -1.23, "optB88-vdW": -0.77, "RPBE": -0.81}}, {"step": "SiH2Cl* → SiHCl* + H*", "times": "4", "rev-vdW-DF2": [0.05, 0.11, 12.4, 12.6, 12.7], "r²SCAN+rVV10": [0.01, 0.17, 11.8, 12.1, 12.3], "optB88-vdW": [0.07, 0.11, 12.4, 12.6, 12.7], "RPBE": [0.03, 0.05, 13.0, 13.1, 13.1], "bonds_at_the_saddle": "Si–H 2.24 Å", "log10_prefactor": 13.6}, {"step": "SiHCl* → SiCl* + H*", "times": "4", "rev-vdW-DF2": [-0.46, 0.03, 13.0, 13.0, 13.0], "r²SCAN+rVV10": [-0.69, 0.0, 13.0, 13.1, 13.1], "optB88-vdW": [-0.3, 0.14, 11.8, 12.0, 12.2], "RPBE": [-0.51, 0.0, 13.0, 13.1, 13.1], "bonds_at_the_saddle": "Si–H 2.16 Å", "log10_prefactor": 13.3}, {"step": "SiCl* → Cl* + Si*", "times": "2", "rev-vdW-DF2": [0.43, 0.95, 2.8, 4.5, 5.8], "r²SCAN+rVV10": [0.47, 1.23, -0.3, 2.0, 3.6], "optB88-vdW": [0.31, 0.86, 3.8, 5.4, 6.5], "RPBE": [0.6, 1.21, 0.0, 2.2, 3.8], "bonds_at_the_saddle": "Si–Cl 2.77 Å", "log10_prefactor": 12.9}, {"step": "SiCl* + Cl* → SiCl2*", "times": "2", "rev-vdW-DF2": [0.48, 0.82, 4.3, 5.8, 6.9], "r²SCAN+rVV10": [0.7, 1.01, 2.3, 4.2, 5.5], "optB88-vdW": [0.32, 0.79, 4.6, 6.1, 7.1], "RPBE": [0.48, 0.82, 4.3, 5.8, 6.9], "bonds_at_the_saddle": "Si–Cl 2.61 Å", "log10_prefactor": 13.1}, {"step": "SiCl2* → SiCl2(g)", "times": "2", "rev-vdW-DF2": [2.17, 2.17, -5.4, -1.6, 1.0], "r²SCAN+rVV10": [2.61, 2.61, -10.1, -5.4, -2.2], "optB88-vdW": [2.15, 2.15, -5.2, -1.4, 1.2], "RPBE": [1.51, 1.51, 1.6, 4.2, 6.0], "log10_prefactor": 17.5}, {"step": "2 H* → H2*", "times": "6", "rev-vdW-DF2": [0.13, 0.34, 10.7, 11.4, 11.8], "r²SCAN+rVV10": [0.29, 0.49, 9.2, 10.1, 10.7], "optB88-vdW": [0.09, 0.34, 10.7, 11.4, 11.8], "RPBE": [0.07, 0.31, 11.1, 11.7, 12.1], "bonds_at_the_saddle": "H–H 1.38 Å", "log10_prefactor": 14.4}, {"step": "H2* → H2(g)", "times": "6", "rev-vdW-DF2": [0.39, 0.39, 11.3, 11.8, 12.2], "r²SCAN+rVV10": [0.52, 0.52, 9.9, 10.7, 11.2], "optB88-vdW": [0.36, 0.36, 11.6, 12.1, 12.4], "RPBE": [0.22, 0.22, 13.0, 13.1, 13.1], "log10_prefactor": 15.3}]}]}, "competing_reactions": {"fastest_steps_of_each_reactant_and_ligand": {"Co(CO)3(NO)*": [{"step": "Co(CO)3(NO)* → Co(CO)3* + NO*", "values": "as above"}, {"step": "Co(CO)3(NO)* → Co(CO)2(NO)* + CO*", "rev-vdW-DF2": [-0.66, 7.1, 8.2, 8.9], "r²SCAN+rVV10": [-0.7, 0.54, 7.4, 8.4, 9.1], "optB88-vdW": [-0.73, 0.55, 7.3, 8.3, 9.0], "RPBE": [-0.7, 0.67, 6.0, 7.3, 8.2], "bonds_at_the_saddle": "Co–C 2.63 Å", "log10_prefactor": 13.1}, {"step": "Co(CO)3(NO)* → Co(CO)3(NO)(g)", "rev-vdW-DF2": [2.38, 2.38, -6.1, -1.7, 1.3], "r²SCAN+rVV10": [2.78, 2.78, -10.4, -5.3, -1.7], "optB88-vdW": [2.38, 2.38, -6.0, -1.7, 1.3], "RPBE": [0.88, 0.88, 9.9, 11.5, 12.5], "log10_prefactor": 19.2}], "SiH3Cl*": [{"step": "SiH3Cl* → SiH3Cl(g)", "rev-vdW-DF2": [0.44, 0.44, 11.3, 11.9, 12.3], "r²SCAN+rVV10": [0.51, 0.51, 10.5, 11.3, 11.7], "optB88-vdW": [0.49, 0.49, 10.8, 11.5, 11.9], "RPBE": [-0.16, 0.0, 13.0, 13.1, 13.1], "log10_prefactor": 15.7}, {"step": "SiH3Cl* → SiH2Cl* + H*", "rev-vdW-DF2": [-0.92, 0.06, 11.6, 11.6, 11.7], "r²SCAN+rVV10": [-1.23, 0.08, 11.4, 11.5, 11.5], "optB88-vdW": [-0.77, 0.05, 11.7, 11.7, 11.8], "RPBE": [-0.81, 0.05, 11.7, 11.7, 11.8], "bonds_at_the_saddle": "Si–H 1.51 Å", "log10_prefactor": 12.2}, {"step": "SiH3Cl* → SiH3* + Cl*", "rev-vdW-DF2": [-0.94, 0.48, 7.8, 8.7, 9.3], "r²SCAN+rVV10": [-1.18, 0.43, 8.3, 9.1, 9.6], "optB88-vdW": [-0.81, 7.0, 8.0, 8.7], "RPBE": [-0.76, 0.65, 6.0, 7.2, 8.0], "bonds_at_the_saddle": "Si–Cl 2.19 Å", "log10_prefactor": 12.9}], "CO*": [{"step": "CO* → CO(g)", "values": "as above"}, {"step": "CO* → C* + O*", "rev-vdW-DF2": [-0.12, 2.06, -9.5, -5.8, -3.2], "r²SCAN+rVV10": [-0.36, 2.14, -10.3, -6.5, -3.8], "optB88-vdW": [-0.15, 2.07, -9.5, -5.8, -3.2], "RPBE": [0.16, 2.39, -13.0, -8.6, -5.6], "bonds_at_the_saddle": "C–O 1.78 Å", "log10_prefactor": 12.4}], "NO*": [{"step": "NO* → N* + O*", "rev-vdW-DF2": [-2.87, 0.26, 9.7, 10.0, 10.3], "r²SCAN+rVV10": [-3.23, 0.23, 10.0, 10.3, 10.6], "optB88-vdW": [-3.03, 0.07, 11.6, 11.7, 11.7], "RPBE": [-2.36, 0.64, 5.6, 6.7, 7.5], "bonds_at_the_saddle": "N–O 1.80 Å", "log10_prefactor": 12.3}, {"step": "NO* → NO(g)", "values": "as above"}]}, "the_precursor_alone": {"about": "One dose and purge of the precursor on the clean face at 400 °C, in rev-vdW-DF2's simulation.", "gases_given_off_less_taken_up_per_nm2": {"CO(g)": 22, "Co(CO)3(NO)(g)": -7.4, "N2(g)": 0.1}, "left_on_each_nm2": {"O*": 7.4, "N*": 7.2, "Co*": 4.5, "Si*": 2.0}, "one_of_its_routes": "Co(CO)3(NO)(g) → Co* + 3 CO(g) + N* + O*", "steps": [{"step": "Co(CO)3(NO)(g) → Co(CO)3(NO)*", "values": "as above"}, {"step": "Co(CO)3(NO)* → Co(CO)3* + NO*", "values": "as above"}, {"step": "Co(CO)3* → Co(CO)2* + CO*", "values": "as above"}, {"step": "Co(CO)2* → Co(CO)* + CO*", "values": "as above"}, {"step": "Co(CO)* → Co* + CO*", "values": "as above"}, {"step": "NO* → N* + O*", "values": "as above"}, {"step": "CO* → CO(g)", "times": "3", "values": "as above"}]}, "by_thermodynamics": {"about": "Each reactant's most favourable overall reaction by itself or with the film, whatever its rate, among the calculated solids and this network's gases, by rev-vdW-DF2's free energy at 300 °C.", "Co(CO)3(NO)": {"reaction": "27/4 CoSi2(s) + Co(CO)3(NO)(g) → 1/4 Si3N4(s) + 31/4 CoSi(s) + 2 SiO2(s) + 3 SiC(s)", "electronic energy, and free energy at 200, 300 and 400 °C with each gas at 1 bar, in eV": {"rev-vdW-DF2": [-16.1, -14.15, -13.77, -13.37], "r²SCAN+rVV10": [-17.57, -15.63, -15.24, -14.85], "optB88-vdW": [-16.54, -14.6, -14.22, -13.82], "RPBE": [-12.98, -11.04, -10.65, -10.26]}, "agreement": "The functionals agree on the sign at 300 °C, where they differ by up to 4.59 eV, or 34% of its mean size."}, "SiH3Cl": {"reaction": "SiH3Cl(g) → 3/4 Si(s) + 1/4 SiCl4(g) + 3/2 H2(g)", "electronic energy, and free energy at 200, 300 and 400 °C with each gas at 1 bar, in eV": {"rev-vdW-DF2": [-0.21, -0.53, -0.59, -0.65], "r²SCAN+rVV10": [-0.18, -0.5, -0.62], "optB88-vdW": [-0.17, -0.5, -0.62], "RPBE": [-0.01, -0.33, -0.39, -0.45]}}}, "decomposition_in_the_gas": {"method": "Single points in Gaussian bases in our DFT code, on PBE0-D3(BJ) structures, for the single steps that a search with the learned potential OrbMol-v2 found likeliest. Saddles have transition-state theory's rates, and bonds that break without one a ceiling, from rejoining at every collision. The rates are for 10 Pa of the vapour in 100 Pa of N2, and are forward ones alone, so less is lost where the products rejoin. Surfaces, chains and routes of several steps aren't counted, and can be far faster. Against 5 measured rates of silanes' and aluminium alkyls' eliminations at high pressure, the rates were off by a mean factor of 18.1 in ωB97M-V, 19.8 in PBE0-D3(BJ) and 86.0 in r²SCAN-D4. As free-energy barriers, in ωB97M-V, 8 differences between them of over 0.2 eV (0.68 on average) were 29% off, and 100% had the right sign. So ωB97M-V missed our pass mark (tenfold, with differences under 50% off and 85% right in sign). No transition metal's rate was checked, nor the slowing at low pressure. These rates aren't in the simulation.", "Co(CO)3(NO)": {"fastest_at_400_°C": "Co(CO)3(NO) → Co(CO)2(NO) + CO", "doubts": ["Some of these results are doubtful; see the notes after them."], "log10 of a ceiling on the calculated channels' forward rate per second at 200, 300 and 400 °C": {"ωB97M-V": [3.1, 4.5, 5.4], "PBE0-D3(BJ)": [1.3, 3.2, 4.4], "r²SCAN-D4": [-2.5, 0.6, 2.5], "ωB97M(2)": [-10.8, -5.6, -2.1]}, "notes_on_the_results": {"doubts": ["The energy of Co(CO)3(NO) → Co(CO)2(NO) + CO by ωB97M(2) lies 78 kJ/mol outside the other functionals' 125 to 198 (all electronic). Either side may be wrong.", "CCSD(T)'s energy of Co(CO)3(NO) → Co(CO)2(NO) + CO isn't given, as its restricted orbitals can't hold opposed spins."]}}, "SiH3Cl": {"fastest_at_400_°C": "SiH3Cl → SiHCl + H2", "log10 of the calculated channels' forward rate per second at 200, 300 and 400 °C": {"ωB97M-V": [-16.1, -11.2, -7.7], "PBE0-D3(BJ)": [-14.9, -10.2, -6.9], "r²SCAN-D4": [-14.4, -9.8, -6.6], "ωB97M(2)": [-17.2, -12.1, -8.5], "CCSD(T)": [-16.5, -11.5, -8.0]}}}}, "simulated_growth": {"about": "Simulated every 25 °C. Growth is the metal's atoms a nm² in the last cycle, and counts from 0.15. It's unlimited, as in chemical vapour deposition, if it's over 30 or if a dose of the precursor by itself still deposits over a quarter as much after 200 to 1,900 s of it, on the shared steps, which lack any traps or routes that this cycle's add. That deposit may then still be changing, by tenfold or more. What one reactant deposits otherwise is named at about that share, and etching is a net loss of the metal. Such rates assume an endless supply of gas. Self-limited growth needn't be saturated, since the cycle may clear the residues that stop a reactant by itself. A window is where growth is self-limited, the metal's share of the deposit is within 9 at.% of the film's, the precursor doesn't go on depositing with its residues, and no foreign solid is named. One is named only if it's favoured at the end of every dose (in unlimited growth, of the precursor's), among the elements and the incomplete set of compounds, nearly all binary, that were calculated. The face also has to hold over one atom a nm² of each of its foreign elements, even if only in whole ligands, so a solid may be favoured within a window too. Of several, the one that gains most for each of its atoms is named, though another may be more stable. All four functionals put every checked deposition from a halide, a carbonyl or RuO4 too far uphill, by about half of its enthalpy's mean size, so a lack of growth, or etching, may be false even where they agree.", "doubt": "The precursor's carbon has no sink in the model's main runs, so any that stays shuts the face, and limits the growth by assumption. A lack of deposition by the precursor alone, or a window's upper end, is therefore no sign that it's stable. In the other limit, if its carbon can also become graphite with no barrier, which may be too easy, the precursor alone still stops up to 650 °C in rev-vdW-DF2. Other residues, or fragments that don't reach bare C, can still shut the face, so that is no sign of stability either. Near or below the simulated amounts of N*, O* and SiCl*, DFT's layers rebuild the face or react, so their saturation is unsure, and a real face may go on reacting.", "rev-vdW-DF2": {"outcomes": {"50 to 400 °C": "no growth of CoSi2, with solid Si3N4 favoured", "425 to 650 °C": "no growth of CoSi2, with solid SiO2 favoured"}, "°C": [100, 150, 200, 250, 300, 350, 400], "Co in a cycle": [0, 0, 0, 0, 0, 0.02, 0.013], "Si in a cycle": [0, 0, 0, 0, 0, 0.039, 0.027], "Co from the precursor alone, with no sink for its carbon": [0, 0, 0, 0, 0, 0.0084, 0.02], "Co from the precursor alone, if its residues can form solids, and its carbon graphite, with no barrier": [0, 0, 0, 0, 0, 0.0084, 0.02], "still_changing_in_the_last_cycle": "350 to 450 °C", "earlier_cycles_that_did_grow_where_the_last_doesn't,_if_ten_or_more": {"400 °C": 20}, "C left in broken ligands by its first dose": [0, 0, 0, 0, 0, 0, 0], "at_400_°C_where_the_cycles_give_no_growth": {"left_on_each_nm2": {"Si*": 16, "O*": 16, "N*": 1.2}, "most_limiting_step": "The face is still slowly filling with O, of which the doses remove less than they bring."}}, "r²SCAN+rVV10": {"outcomes": {"50 to 525 °C": "no growth of CoSi2, with solid Si3N4 favoured", "550 to 650 °C": "no growth of CoSi2, with solid SiO2 favoured"}, "°C": [100, 150, 200, 250, 300, 350, 400], "Co in a cycle": [0, 0, 0, 0, 0, 0, 0], "Si in a cycle": [0, 0, 0, 0, 0, 0, 0.0068], "Co from the precursor alone, with no sink for its carbon": [0, 0, 0, 0, 0, 0, 0], "Co from the precursor alone, if its residues can form solids, and its carbon graphite, with no barrier": [0, 0, 0, 0, 0, 0, 0], "still_changing_in_the_last_cycle": "475 to 600 °C", "C left in broken ligands by its first dose": [0, 0, 0, 0, 0, 0, 0], "at_400_°C_where_the_cycles_give_no_growth": {"left_on_each_nm2": {"Si*": 16, "O*": 8.6, "N*": 7.9}, "most_limiting_step": "The face is still slowly filling with O, of which the doses remove less than they bring."}}, "optB88-vdW": {"outcomes": {"50 to 425 °C": "no growth of CoSi2, with solid Si3N4 favoured", "450 to 650 °C": "no growth of CoSi2, with solid SiO2 favoured"}, "°C": [100, 150, 200, 250, 300, 350, 400], "Co in a cycle": [0, 0, 0, 0, 0, 0.0089, 0.024], "Si in a cycle": [0, 0, 0, 0, 0, 0.018, 0.047], "Co from the precursor alone, with no sink for its carbon": [0, 0, 0, 0, 0, 0, 0.027], "Co from the precursor alone, if its residues can form solids, and its carbon graphite, with no barrier": [0, 0, 0, 0, 0, 0, 0.027], "still_changing_in_the_last_cycle": "375 to 475 °C", "C left in broken ligands by its first dose": [0, 0, 0, 0, 0, 0, 0], "at_400_°C_where_the_cycles_give_no_growth": {"left_on_each_nm2": {"Si*": 15, "O*": 14, "N*": 2.9}, "most_limiting_step": "The face is still slowly filling with O, of which the doses remove less than they bring."}}, "RPBE": {"outcomes": {"50 to 375 °C": "no growth of CoSi2, with solid Si3N4 favoured", "400 to 650 °C": "no growth of CoSi2, with solid SiO2 favoured"}, "°C": [100, 150, 200, 250, 300, 350, 400], "Co in a cycle": [0, 0.0067, 0, 0, 0.018, 0.098, 0.11], "Si in a cycle": [0, 0.013, 0, 0, 0.037, 0.2, 0.22], "Co from the precursor alone, with no sink for its carbon": [0, 0, 0, 0, 0, 0.048, 0.03], "Co from the precursor alone, if its residues can form solids, and its carbon graphite, with no barrier": [0, 0, 0, 0, 0, 0.048, 0.03], "still_changing_in_the_last_cycle": "150 and 375 to 650 °C", "earlier_cycles_that_did_grow_where_the_last_doesn't,_if_ten_or_more": {"150 °C": 13, "375 °C": 14, "400 °C": 38}, "C left in broken ligands by its first dose": [0, 0, 0, 0, 0, 0, 0], "at_400_°C_where_the_cycles_give_no_growth": {"left_on_each_nm2": {"Si*": 15, "O*": 9.3, "N*": 0.9}, "most_limiting_step": "Co(CO)3(NO)* → Co(CO)3* + NO*, in the dose and purge of Co(CO)3(NO). Its barrier on the bare face is 0.00 eV. Made ten times faster both ways, it raises the growth a few cycles later from 0.11 to 0.18, the most of 16 tried that pile up no residue. Over the last 20 of 200 more cycles the mean growth is 0.041 with that haste, and 0.026 without."}}, "rev-vdW-DF2, if every adsorbate crowds every other": {"50 to 325 °C": "no growth of CoSi2, with solid Si3N4 favoured", "350 to 575 °C": "no growth of CoSi2, with solid SiO2 favoured", "600 to 650 °C": "no growth of CoSi2"}, "rev-vdW-DF2, if a metal atom can join or leave the film with one halogen, as at a kink": {"50 to 400 °C": "no growth of CoSi2, with solid Si3N4 favoured", "425 to 650 °C": "no growth of CoSi2, with solid SiO2 favoured"}}, "one_simulated_cycle": {"about": "Cycle 100 of rev-vdW-DF2's simulation at 400 °C, on each nm². Only the largest amounts are given.", "doses": [{"dose": "Co(CO)3(NO)", "gases_given_off_less_taken_up": {"CO(g)": 0.04, "Co(CO)3(NO)(g)": -0.013}, "left_after_its_purge": {"Si*": 16, "O*": 16, "N*": 1.2}, "change_in_solids": {}}, {"dose": "SiH3Cl", "gases_given_off_less_taken_up": {"H2(g)": 0.09, "SiH3Cl(g)": -0.06, "SiCl2(g)": 0.029, "N2(g)": 0.0076}, "left_after_its_purge": {"Si*": 16, "O*": 16, "N*": 1.2}, "change_in_solids": {}}], "atoms_still_piling_up_in_each_cycle": {"O": 0.013}}, "simulated_window_up_to_400_°C": {"rev-vdW-DF2": "none", "r²SCAN+rVV10": "none", "optB88-vdW": "none", "RPBE": "none", "agreement": "No functional has one.", "rev-vdW-DF2, if every adsorbate crowds every other": "none", "rev-vdW-DF2, if a metal atom can join or leave the film with one halogen, as at a kink": "none"}}